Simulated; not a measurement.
{"material": "amorphous Ta₄₅Te₅₅ oxide", "nominal_atomic_percent": {"O": 68.99, "Ta": 13.95, "Te": 17.05}, "how_its_cells_were_made": "The learned potential PET-MAD-S 1.6 cooled 6 melts of about 100 atoms (starting temperature 3700 to 4400 K) at 82 to 97 K/ps, with its pressure corrected to DFT's, to 45% of their starting temperature, and then to 300 K in a few ps. VASP, in r²SCAN+rVV10 without spin, then relaxed each glass's atoms and volume at 0 K. Springs kept the hot anions from pairing. So fast a quench leaves more disorder than a real glass has, and the composition may really crystallise or unmix.", "cell": "Number 6 of 6. One cell's values scatter about the glass's.", "atoms_in_the_cell": {"O": 69, "Ta": 14, "Te": 17}, "structure": {"method": "A learned potential's quench, last relaxed in r²SCAN+rVV10 by our DFT code.", "cubic_cell_side_angstrom": 11.412, "positions_angstrom": {"O": [[9.94, 1.0, 4.69], [3.93, 9.62, 6.86], [11.17, 8.03, 3.66], [3.8, 3.44, 5.4], [2.72, 11.06, 3.17], [5.02, 5.51, 6.07], [2.41, 0.96, 0.93], [4.92, 2.0, 7.65], [2.85, 0.33, 7.97], [10.16, 2.42, 2.46], [2.99, 6.17, 10.72], [8.0, 0.65, 2.66], [10.43, 5.35, 6.66], [0.72, 5.66, 1.12], [2.73, 10.44, 10.51], [3.13, 6.83, 6.96], [9.56, 2.78, 9.45], [5.48, 4.96, 2.65], [4.26, 2.46, 10.34], [6.76, 3.97, 7.67], [5.35, 11.08, 9.12], [4.24, 0.68, 5.41], [9.51, 8.79, 10.15], [0.72, 3.06, 3.92], [1.75, 3.97, 10.33], [11.34, 5.31, 3.56], [9.17, 0.41, 7.13], [4.79, 2.15, 3.09], [6.96, 8.06, 9.45], [4.02, 4.03, 0.88], [5.22, 6.66, 0.41], [8.38, 9.07, 7.07], [1.79, 3.3, 1.61], [5.92, 4.73, 10.24], [8.55, 2.14, 0.31], [10.13, 7.79, 1.07], [11.35, 10.63, 10.16], [11.0, 3.27, 0.24], [4.77, 0.1, 0.56], [7.31, 3.36, 3.02], [1.65, 1.59, 9.98], [0.69, 7.82, 10.7], [0.51, 7.65, 6.48], [4.69, 7.47, 3.02], [9.72, 10.44, 1.01], [9.7, 4.94, 1.64], [10.59, 5.41, 10.18], [1.55, 9.4, 8.14], [8.95, 9.6, 3.48], [1.28, 0.31, 5.35], [10.81, 10.08, 5.55], [1.58, 4.97, 5.82], [7.47, 1.68, 5.24], [2.32, 3.2, 7.65], [1.02, 9.9, 1.22], [6.39, 10.98, 6.77], [4.13, 4.71, 8.54], [0.31, 0.85, 8.08], [6.93, 2.0, 9.6], [7.47, 6.5, 7.05], [7.5, 8.7, 0.78], [1.1, 5.91, 8.58], [2.1, 9.06, 4.86], [11.26, 2.59, 6.38], [6.27, 9.86, 2.75], [9.45, 3.72, 4.73], [6.54, 8.29, 5.12], [8.8, 6.87, 3.59], [7.28, 11.17, 11.37]], "Ta": [[11.28, 4.15, 5.24], [5.52, 3.11, 9.05], [3.2, 4.78, 6.72], [1.0, 5.98, 10.71], [8.75, 2.26, 3.67], [8.09, 10.36, 1.94], [10.22, 6.58, 2.52], [10.93, 0.68, 6.26], [1.54, 11.0, 9.18], [4.56, 0.14, 7.3], [11.01, 9.31, 0.07], [2.38, 8.5, 6.68], [0.07, 3.8, 2.15], [2.69, 2.66, 0.02]], "Te": [[5.19, 8.99, 4.0], [7.92, 11.35, 5.74], [8.22, 7.63, 10.83], [9.39, 4.02, 11.04], [1.08, 10.41, 3.96], [2.93, 10.57, 1.1], [10.98, 6.71, 7.82], [6.75, 8.3, 7.26], [5.65, 10.34, 10.81], [5.82, 3.21, 1.86], [4.72, 6.17, 9.88], [9.75, 8.51, 4.84], [4.08, 5.95, 1.76], [8.58, 1.2, 10.12], [6.8, 4.95, 6.1], [0.84, 2.88, 8.75], [3.32, 1.93, 4.35]]}}, "density": {"method": "The volume that VASP's r²SCAN+rVV10 gave after the learned potential's quench.", "known_error": "It was 4% from the measured density (root mean square) in 45 oxide glasses and dense films.", "g_per_cm3": 6.49}, "thermal_conductivity": {"method": "Calculated by the harmonic theory of Allen and Feldman, in r²SCAN+rVV10 without spin, by our plane-wave PAW DFT code. That relaxed the cell's atoms again at its volume, to 0.003 eV/Å, and found its force constants by perturbation theory, at 500 eV and Γ. They were interpolated to 4×4×4 wavevectors, with the long-ranged forces of the Born charges. A mode's diffusivity sums its couplings to the others by the heat flux, and we gave that sum's delta function a Gaussian's standard deviation of 1 meV, which is four spacings of the lower half of the modes. The modes have Bose–Einstein statistics, and the structure is frozen at every temperature. Anharmonicity, the long free paths of sound waves, any electrons' heat and a film's interfaces are left out.", "known_error": "It usually reads low, and it failed its check on films. For about 55 bulk oxide glasses at room temperature, it gave a median 0.8 of the measured value, and 0.65 to 1.1 for eight in ten. About a quarter of those were measured as diffusivities, which we multiplied by our own heat capacities. For 19 oxide and nitride films the median was 0.8 too, but that range was 0.5 to 1.6, and it predicted the changes between one laboratory's films no better than assuming none. In–Zn and In–Ga–Zn oxides read 0.45 to 0.75, and no oxide of Hf or Zr could be checked. Other temperatures are nearly unchecked, and the cold values can be much lower still, as Si₃N₄'s was at 100 K.", "at_300_k_w_per_m_k": 0.591, "along_x_y_and_z_at_300_k_w_per_m_k": [0.557, 0.595, 0.62], "by_temperature_w_per_m_k": {"100 K": 0.32, "150 K": 0.426, "200 K": 0.499, "250 K": 0.552, "300 K": 0.591, "400 K": 0.64, "500 K": 0.669, "600 K": 0.686}}, "dielectric_response": {"method": "Perturbation theory in r²SCAN+rVV10 by our DFT code, on a shifted 2×2×2 mesh, with the ions' part from the harmonic modes at Γ. One soft mode can dominate that part in a cell.", "known_error": "These weren't themselves checked against measurements. In 356 oxide cells both constants were a median 2% above those of a method in VASP, whose static constant erred by about 25% against measured oxides. That one was 1.6 to 1.8 times too high for five of nine films with much La or Zr, and only 0.4 to 0.6 of the four highest measured constants, those of Nb₂O₅, SrTa₂O₆, LaLuO₃ and a bismuth borate.", "electronic_dielectric_constant": 4.5, "static_dielectric_constant": 29.1, "mean_born_charges_e": {"O": -2.44, "Ta": 6.76, "Te": 4.33}}, "run_times": ["r²SCAN+rVV10 relaxation, perturbation theory with a field and Allen–Feldman sums in our DFT code (100 atoms): 661 s on 16 vCPUs (AMD EPYC)."]}